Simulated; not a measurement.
{"formula": "BaLaCo4P4", "space_group": "P4/mmm", "property": "Bader charges", "method": {"name": "r²SCAN, with Bader's analysis of the density", "program": "our DFT code", "known_error": "In our tests on over 100 crystals, our DFT code's and VASP's mean charges of an element differed by 0.01 e in the median, and by about 0.3 e at most, in perchlorates, where our DFT code's match a calculation with all the electrons."}, "notes": ["A Bader charge is not an oxidation state: in a salt it's usually smaller, and in an alloy it also counts how the atoms share the space.", "Our own script averages the atoms' charges, and gives any maximum of the density on a bond between two like atoms of a non-metal or metalloid to those atoms.", "Electrons between the atoms, as in an electride, count as an atom's unless the density has a maximum there.", "The remaining notes are on the crystal's structure and ground state.", "r²SCAN puts the magnetic metals Cr, Fe and Co too low in energy beside many of their compounds, so one that has been made can seem unstable, most of all where that element is among its competing phases.", "r²SCAN can give a metal moments that are too large, or that the real one lacks, and can choose the wrong order."], "caution": "The crystal's structure or ground state is in some doubt; see the notes after the results.", "structure": {"cell": {"a": 3.805, "c": 11.701}, "sites": [["Ba", "1a", 0, 0, 0], ["La", "1d", 0.5, 0.5, 0.5], ["Co", "4i", 0, 0.5, 0.2637], ["P", "2g", 0, 0, 0.3576], ["P", "2h", 0.5, 0.5, 0.1693]], "relaxed_in": "r²SCAN", "starting_structure": "a calculated one, made by putting other elements into a structure from the Materials Project or the Crystallography Open Database and relaxing it with the learned potential PET-OMat"}, "values": {"mean_charges_e": {"Ba": 1.3, "La": 1.54, "Co": 0.13, "P": -0.84}, "mean_basin_volumes_Å3": {"Ba": 24.8, "La": 21.1, "Co": 11.6, "P": 19.3}}, "ground_state": {"method": "r²SCAN", "program": "our DFT code", "energy_above_hull_meV_per_atom": 6, "magnetic_order": "antiferromagnetic", "kind_of_order_is_decided_in_this_method": false}, "notes_on_the_results": {"notes": ["The remaining notes are on the crystal's structure and ground state.", "The magnetic order is undecided, since the lowest states are too close to rank with confidence."]}, "run_times": {"this_property": ["Our DFT code, r²SCAN single point with Bader charges (20 atoms, 392 k-points, spin-polarised): 66 s on 16 vCPUs (AMD EPYC)."]}}